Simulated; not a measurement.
{"formula": "MgCdSeS", "space_group": "P3m1", "property": "band gap under pressure", "method": {"name": "r²SCAN+rVV10, from cells of slightly less and more volume with the shape and atoms relaxed, at 0 K", "program": "dft", "known_error": "In our tests of r²SCAN on nine mostly stiff crystals without moments, the gap's dE/d ln V was on average 1.0 eV from the measured one and its dE/dP 7 meV per GPa, though a soft crystal's error per GPa can be many times that."}, "notes": ["The remaining notes are on the crystal's structure and ground state.", "The gap in r²SCAN+rVV10 is typically 20 to 30% too narrow, by our tests."], "values": {"gap_slope_with_pressure_meV_per_GPa": 58.0, "gap_slope_with_log_volume_eV": -3.3, "least_direct_gap_slope_with_log_volume_eV": -3.3, "hydrostatic_bulk_modulus_GPa": 56.8}, "structure": {"cell": {"a": 4.176, "c": 6.747}, "sites": [["Mg", "1a", 0, 0, 0], ["Cd", "1b", "1/3", "2/3", 0.4843], ["Se", "1b", "1/3", "2/3", 0.876], ["S", "1a", 0, 0, 0.3619]], "relaxed_in": "r²SCAN+rVV10", "starting_structure": "a calculated one from the Open Quantum Materials Database"}, "ground_state": {"method": "r²SCAN+rVV10", "program": "dft", "energy_above_hull_meV_per_atom": 79, "band_gap_eV": 2.23, "magnetic_order": "none"}, "notes_on_the_results": {"notes": ["With 2% less and more volume (steps of 0.02 in ln V), and the shape and atoms relaxed, the pressure changes by +1.18 and −1.09 GPa, which is a bulk modulus of 56.8 GPa. Each 1% of volume changes a by 0.34% and c by 0.33%.", "The r²SCAN+rVV10 gap changes by +66 meV when squeezed and by −66 meV when stretched, so dE/d ln V is −3.30 eV and dE/dP is 58.0 meV per GPa.", "The gap stays direct, so the least direct gap has nearly the same slope."]}, "run_times": {"this_property": ["r²SCAN+rVV10 relaxation in a fixed cell, 5 runs (4 atoms, 450 k-points): from 13 s (1 step) to 24 s (3 steps) on 4 vCPUs (AMD EPYC), summing to 91 s.", "r²SCAN+rVV10 single point with band energies, 3 runs (4 atoms, 144 k-points, bands at 46 k-points): 9 s each on 4 vCPUs (AMD EPYC), summing to 27 s.", "Together these used 7.9 vCPU-minutes."]}}